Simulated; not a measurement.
{"material": "ZrGe₂ on InGaAs₂(001)", "family": "semiconductors under one contact", "design": {"semiconductor": "InGaAs2", "face": "(001)", "contact": "ZrGe2"}, "name": "ZrGe₂ on InGaAs₂(001)", "semiconductor": "InGaAs2", "semiconductor_face": "(001)", "contact": "ZrGe2", "contact_structure": "C49", "contact_space_group": "Cmcm", "spin": "none, so any magnetic order is left out", "terminating_element": null, "segregated_element": null, "method": "Periodic cells of alternating semiconductor and contact, each with two interfaces and its own orientation of the contact, which takes the strain. The learned potential PET-MAD chose each cell's endings and arrangement. Our DFT code then relaxed all but the semiconductor's middle in r²SCAN (PAW, 480 eV). A barrier joins r²SCAN's Fermi level to the bulk's HSE06 band edges through the electrostatic potential in that middle, with spin–orbit coupling in the valence edge. It and the interface energy are means of the cell's two interfaces. The interface energy is against the bulk semiconductor and the strained contact, whose strain energy is the learned potential's, at the chemical potentials given, which are in the middle of any range that is left free, and against the pure element for any added atoms. That with no reservoir has each cell at the potentials that favour it least, of those that the two crystals allow with the difference between the two mixed elements held as given. A relaxation has settled once its forces are under 0.12 eV/Å and the next step promises under 0.03 eV, or once they are under 0.35 eV/Å and two steps have gained under 0.03 eV.", "check_against_measurements": {"summary": "The calculated electron barriers were compared with 84 published values, for cleanly laid metals and a few silicides on 16 semiconductors, and their difference between two semiconductors under one contact was 0.42 eV off (root mean square), or 0.38 eV without two partly finished cases. Diamond, SiC, GaN and ZnO were then set aside, as their barriers had been 0.6 to 1.2 eV off in separate checks of changing the contact, and on the other eleven it was 0.30 eV off, against 0.58 eV for predicting none, with barriers that were 0.16 eV too low on average, and nearly 0.4 eV on ZnS, ZnTe and CdTe. The difference between two contacts on one III–V crystal was worse than predicting none, and so was that between two nitrides or other such compounds on Si or Ge. On Ge, counting a later comparison, six of the seven contacts that were calculated under 0.35 eV measure 0.49 to 0.60. The ordered alloys, InAs, GaSb, AlSb, AlP, BP, BAs, BeTe, CdSe, the polar faces of CdS, compound contacts on any of these but Si and Ge, hole barriers, interface energies and the effect of changing the face are unchecked.", "properties": {"electron barrier": {"bar": "missed, with an error in a change of 0.42 eV, against a bar of 0.40 and 1.50 for predicting no change, once two partly finished cases are counted", "least_change_taken_as_resolved": "0.45 eV"}}, "failed": {"a barrier's change between two contacts on one III–V crystal": "an error in a change of 0.22 eV, against a bar of 0.40 and 0.17 for predicting no change", "a barrier's change between two nitrides or other such compounds on Si or Ge": "an error in a change of 0.36 eV, against a bar of 0.40 and 0.26 for predicting no change"}}, "notes": ["arsenic's chemical potential is against its layers as r²SCAN relaxed them, which lie much further apart than in grey arsenic", "every interface is clean and at 0 K; the search lets the outer 3 to 4 Å of each crystal mix, which for a reactive metal can take up most or all of the contact, as that may be only 11 Å thick", "the search is short and can miss the lowest arrangement, and the barriers have no image lowering or band bending", "the k-mesh is shifted to leave out the zone's centre, so states at a band's very edge aren't sampled; a negative barrier means that the Fermi level lies in the band, and its size is rough", "VASP supplied the band edges' small steps from the k-mesh to the true extrema, and the spin–orbit shift", "the two mixed elements' chemical potentials differ as the energies of formation of InAs and GaAs do, or as nearly as the contact allows", "InGaAs₂ is an ordered crystal, which stands for the alloy with equal parts"], "caution": "Some of these results are doubtful; see the notes after them.", "electron_barrier_eV": -0.11, "hole_barrier_eV": 0.63, "hse06_band_gap_eV": 0.52, "interface_energy_J_per_m2": -0.19, "interface_energy_with_no_reservoir_J_per_m2": 0.57, "values_are": "means over the cells", "cells_without_a_result": 0, "barrier_standard_error_eV": 0.14, "barrier_standard_error_is": "from the 0.14 eV by which such a contact's cells usually scatter", "chemical_potentials_against_the_elements_eV": {"In": -0.36, "Ga": -0.49, "As": -0.36, "Zr": -0.94, "Ge": -0.47}, "cells": [{"contact_face": "(010)", "contact_strains_percent": [-1.5, -2.5], "area_angstrom2": 69.0, "formula": "As38Ga16Ge30In17Zr20", "electron_barrier_eV": -0.11, "hole_barrier_eV": 0.63, "interface_energy_J_per_m2": -0.19, "rough_electron_barriers_at_the_semiconductors_upper_and_lower_faces_from_the_field_in_its_middle_eV": [0.0, -0.23], "k_mesh": [4, 4, 1], "largest_force_eV_per_angstrom": 0.043, "relaxation_settled": true, "thickest_mixed_layer_angstrom": 0.0, "contact_atoms": 50, "contact_atoms_over_3.6_angstrom_from_the_semiconductors": 37, "structure_from_the_learned_potential": {"lattice_angstrom": [[8.308, 0.0, 0.0], [0.0, 8.308, 0.0], [3.496, 1.891, 39.063]], "species": ["Ge", "Ge", "Ge", "Ge", "Ge", "Ge", "Ge", "Ge", "Ge", "Ge", "Zr", "Zr", "Zr", "Zr", "Zr", "As", "As", "As", "As", "As", "In", "In", "In", "In", "In", "As", "As", "As", "As", "Ga", "Ga", "Ga", "Ga", "As", "As", "As", "As", "In", "In", "In", "In", "As", "As", "As", "As", "Ga", "Ga", "Ga", "Ga", "As", "As", "As", "As", "In", "In", "In", "In", "As", "As", "As", "As", "Ga", "Ga", "Ga", "Ga", "As", "As", "As", "As", "In", "In", "In", "In", "As", "As", "As", "As", "Ga", "Ga", "Ga", "Ga", "As", "As", "As", "As", "As", "Zr", "Zr", "Zr", "Zr", "Zr", "Ge", "Ge", "Ge", "Ge", "Ge", "Ge", "Ge", "Ge", "Ge", "Ge", "Zr", "Zr", "Zr", "Zr", "Zr", "Ge", "Ge", "Ge", "Ge", "Ge", "Ge", "Ge", "Ge", "Ge", "Ge", "Zr", "Zr", "Zr", "Zr", "Zr"], "cartesian_positions_angstrom": [[1.906, 8.062, -15.736], [6.058, 3.909, -15.733], [1.088, 5.566, -15.736], [0.248, 3.075, -15.734], [2.735, 2.254, -15.724], [6.891, 6.406, -15.732], [3.568, 4.74, -15.715], [7.713, 0.579, -15.729], [4.399, 7.234, -15.71], [5.222, 1.409, -15.714], [1.067, 1.395, -13.558], [7.74, 4.761, -13.572], [4.402, 3.085, -13.54], [2.721, 6.406, -13.506], [6.058, 8.021, -13.478], [6.85, 2.238, -12.618], [0.269, 7.242, -12.627], [5.258, 5.551, -12.515], [3.498, 0.587, -12.535], [1.93, 3.903, -12.388], [7.818, 4.064, -10.65], [2.079, 6.349, -10.512], [2.299, 1.918, -10.426], [6.016, 6.729, -10.203], [6.261, 1.245, -10.204], [0.141, 2.03, -8.755], [8.283, 6.19, -8.759], [4.254, 2.107, -8.688], [3.995, 6.284, -8.632], [0.007, -0.067, -7.279], [8.351, 4.141, -7.282], [4.1, 0.04, -7.284], [4.183, 4.193, -7.312], [6.212, 8.31, -5.953], [6.259, 4.15, -5.949], [2.058, 0.009, -5.91], [2.113, 4.147, -5.932], [6.231, 6.231, -4.323], [6.231, 2.077, -4.323], [2.077, 6.231, -4.323], [2.077, 2.077, -4.323], [0.0, 6.231, -2.726], [8.308, 2.077, -2.726], [4.154, 6.231, -2.726], [4.154, 2.077, -2.726], [0.0, 0.0, -1.363], [8.308, 4.154, -1.363], [4.154, 0.0, -1.363], [4.154, 4.154, -1.363], [6.231, 8.308, 0.0], [6.231, 4.154, 0.0], [2.077, 0.0, 0.0], [2.077, 4.154, 0.0], [6.231, 6.231, 1.597], [6.231, 2.077, 1.597], [2.077, 6.231, 1.597], [2.077, 2.077, 1.597], [0.0, 6.231, 3.195], [8.308, 2.077, 3.195], [4.154, 6.231, 3.195], [4.154, 2.077, 3.195], [0.0, 0.0, 4.557], [8.308, 4.154, 4.557], [4.154, 0.0, 4.557], [4.154, 4.154, 4.557], [6.231, 8.302, 5.861], [6.232, 4.15, 5.956], [2.078, -0.007, 5.968], [2.078, 4.149, 5.932], [6.099, 2.006, 7.496], [6.36, 6.291, 7.499], [1.901, 2.094, 7.558], [2.251, 6.201, 7.566], [4.021, 2.352, 9.106], [0.13, 5.941, 9.111], [8.11, 1.785, 9.174], [4.354, 6.504, 9.181], [7.565, 3.906, 10.36], [4.908, 4.376, 10.365], [4.073, 0.371, 10.521], [0.076, 7.92, 10.529], [2.078, 8.29, 12.146], [5.405, 1.526, 12.422], [7.064, 6.739, 12.43], [3.718, 4.923, 12.454], [0.435, 3.344, 12.457], [6.229, 4.133, 13.299], [2.913, 2.455, 13.37], [1.244, 5.811, 13.371], [7.887, 0.836, 13.402], [4.579, 7.429, 13.404], [3.732, 0.8, 15.556], [7.893, 4.974, 15.55], [0.428, 7.467, 15.557], [4.573, 3.289, 15.551], [2.08, 4.134, 15.555], [7.052, 2.484, 15.56], [5.416, 5.783, 15.561], [1.253, 1.642, 15.565], [2.906, 6.622, 15.566], [6.233, 8.286, 15.585], [2.079, 8.285, 17.78], [5.399, 1.641, 17.776], [3.743, 4.956, 17.765], [0.415, 3.306, 17.765], [7.067, 6.621, 17.775], [2.908, 2.471, 18.576], [6.234, 4.131, 18.579], [4.572, 7.45, 18.574], [1.251, 5.792, 18.577], [7.894, 0.812, 18.571], [1.244, 1.645, 20.321], [4.569, 3.306, 20.326], [2.908, 6.628, 20.325], [7.894, 4.968, 20.324], [6.232, 8.293, 20.317], [2.074, 4.135, 21.13], [5.403, 5.798, 21.123], [3.737, 0.815, 21.128], [0.413, 7.462, 21.13], [7.064, 2.476, 21.132]]}, "structure_relaxed_in_r2scan": {"lattice_angstrom": [[8.308, 0.0, 0.0], [0.0, 8.308, 0.0], [3.514, 1.917, 39.069]], "species": ["Ge", "Ge", "Ge", "Ge", "Ge", "Ge", "Ge", "Ge", "Ge", "Ge", "Zr", "Zr", "Zr", "Zr", "Zr", "As", "As", "As", "As", "As", "In", "In", "In", "In", "In", "As", "As", "As", "As", "Ga", "Ga", "Ga", "Ga", "As", "As", "As", "As", "In", "In", "In", "In", "As", "As", "As", "As", "Ga", "Ga", "Ga", "Ga", "As", "As", "As", "As", "In", "In", "In", "In", "As", "As", "As", "As", "Ga", "Ga", "Ga", "Ga", "As", "As", "As", "As", "In", "In", "In", "In", "As", "As", "As", "As", "Ga", "Ga", "Ga", "Ga", "As", "As", "As", "As", "As", "Zr", "Zr", "Zr", "Zr", "Zr", "Ge", "Ge", "Ge", "Ge", "Ge", "Ge", "Ge", "Ge", "Ge", "Ge", "Zr", "Zr", "Zr", "Zr", "Zr", "Ge", "Ge", "Ge", "Ge", "Ge", "Ge", "Ge", "Ge", "Ge", "Ge", "Zr", "Zr", "Zr", "Zr", "Zr"], "cartesian_positions_angstrom": [[1.886, 8.03, -15.741], [6.044, 3.879, -15.742], [1.069, 5.531, -15.74], [0.231, 3.042, -15.738], [2.717, 2.22, -15.734], [6.871, 6.378, -15.746], [3.558, 4.705, -15.727], [7.696, 0.549, -15.735], [4.38, 7.201, -15.723], [5.205, 1.381, -15.73], [1.053, 1.355, -13.56], [7.729, 4.751, -13.578], [4.389, 3.042, -13.548], [2.714, 6.371, -13.525], [6.038, 7.987, -13.526], [6.836, 2.2, -12.637], [0.249, 7.211, -12.588], [5.235, 5.542, -12.536], [3.486, 0.533, -12.524], [1.922, 3.847, -12.463], [7.863, 4.048, -10.68], [2.164, 6.307, -10.547], [2.254, 1.904, -10.45], [6.052, 6.699, -10.23], [6.231, 1.224, -10.225], [0.102, 2.058, -8.731], [8.335, 6.217, -8.756], [4.219, 2.111, -8.708], [4.031, 6.269, -8.606], [0.025, -0.056, -7.277], [8.339, 4.179, -7.281], [4.111, 0.043, -7.297], [4.18, 4.178, -7.312], [6.224, 8.319, -5.952], [6.249, 4.153, -5.934], [2.073, 0.012, -5.901], [2.106, 4.147, -5.926], [6.231, 6.231, -4.323], [6.231, 2.077, -4.323], [2.077, 6.231, -4.323], [2.077, 2.077, -4.323], [0.0, 6.231, -2.726], [8.308, 2.077, -2.726], [4.154, 6.231, -2.726], [4.154, 2.077, -2.726], [0.0, 0.0, -1.363], [8.308, 4.154, -1.363], [4.154, 0.0, -1.363], [4.154, 4.154, -1.363], [6.231, 8.308, 0.0], [6.231, 4.154, 0.0], [2.077, 0.0, 0.0], [2.077, 4.154, 0.0], [6.231, 6.231, 1.597], [6.231, 2.077, 1.597], [2.077, 6.231, 1.597], [2.077, 2.077, 1.597], [0.0, 6.231, 3.195], [8.308, 2.077, 3.195], [4.154, 6.231, 3.195], [4.154, 2.077, 3.195], [0.0, 0.0, 4.557], [8.308, 4.154, 4.557], [4.154, 0.0, 4.557], [4.154, 4.154, 4.557], [6.231, 8.303, 5.856], [6.231, 4.15, 5.955], [2.077, -0.005, 5.964], [2.077, 4.151, 5.923], [6.095, 2.002, 7.496], [6.368, 6.295, 7.498], [1.909, 2.098, 7.56], [2.244, 6.201, 7.564], [4.026, 2.339, 9.102], [0.128, 5.951, 9.105], [8.116, 1.786, 9.153], [4.348, 6.503, 9.157], [7.552, 3.907, 10.376], [4.913, 4.377, 10.376], [4.092, 0.354, 10.536], [0.059, 7.934, 10.539], [2.079, 8.289, 12.142], [5.373, 1.531, 12.455], [7.09, 6.734, 12.456], [3.746, 4.906, 12.473], [0.41, 3.36, 12.472], [6.232, 4.132, 13.356], [2.892, 2.463, 13.395], [1.264, 5.802, 13.394], [7.866, 0.833, 13.436], [4.6, 7.431, 13.438], [3.726, 0.799, 15.586], [7.897, 4.969, 15.58], [0.43, 7.465, 15.585], [4.567, 3.295, 15.581], [2.078, 4.132, 15.586], [7.054, 2.481, 15.587], [5.411, 5.783, 15.588], [1.249, 1.644, 15.591], [2.908, 6.619, 15.592], [6.232, 8.286, 15.608], [2.078, 8.286, 17.799], [5.399, 1.645, 17.794], [3.741, 4.959, 17.792], [0.415, 3.304, 17.79], [7.067, 6.617, 17.791], [2.908, 2.472, 18.6], [6.233, 4.131, 18.602], [4.572, 7.453, 18.594], [1.248, 5.791, 18.602], [7.894, 0.809, 18.593], [1.245, 1.64, 20.325], [4.571, 3.302, 20.332], [2.911, 6.623, 20.327], [7.894, 4.962, 20.332], [6.234, 8.286, 20.323], [2.076, 4.132, 21.124], [5.405, 5.795, 21.123], [3.739, 0.81, 21.122], [0.417, 7.454, 21.12], [7.063, 2.47, 21.128]]}}], "notes_on_the_results": {"notes": ["in cell 1 the two interfaces together are rich in the semiconductor's anions, as the search could choose among a face's endings and add atoms; a real contact with fewer to draw on could have another barrier", "at electron barriers under 0.17 eV the Fermi level is inside r²SCAN's own conduction band, whose electrons may hold the barrier up", "a negative interface energy may mean that the two crystals gain by reacting, or may come from where a free chemical potential was put in its range. The barrier is that of the arrangements found, and another search could give a different one", "the search could add or remove atoms at the chemical potentials given, as if from a reservoir, and the interface energy includes what that gained; had the two crystals been their only source, with pure elements left over or the alloy's proportions shifted, the same cells would give 0.57 J/m², or less if those elements reacted in turn", "along (001) this ordered alloy is a stack of pure planes, and the search tried only three of each face's four endings, so which parent compound's layer meets the contact, and a surplus of up to a plane, may come from that limit or from only a slight preference", "the calculated gap is 0.2 to 0.4 eV narrower than the measured one"]}, "run_times": ["structure search with the learned potential PET-MAD (121 atoms): 471 s on 16 vCPUs (Intel Xeon).", "r²SCAN relaxation in our DFT code (121 atoms): 256 s on 16 vCPUs (Intel Xeon).", "r²SCAN single point in our DFT code (121 atoms): 644 s on 16 vCPUs (AMD EPYC)."]}